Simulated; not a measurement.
{"subject": "A step of wet etching: the Si–N bond of Si(OH)₃–NH₂, attacked in water by water, with 6 further water molecules", "context": "The cluster is a free molecule that stands for one site of silicon nitride, with no lattice to hold it. The etchant is met in rinses and every aqueous bath. Clusters and etchants are crossed systematically, so this needn't be a workable etch, and one step's rate isn't a film's etch rate.", "cluster_smiles": "O[Si:1](O)(O)[NH2:2]", "etchant_smiles": "[OH2:3]", "numbered_atoms": "1 is the centre, 2 leaves it, and 3 or an atom like it attacks. Protons on N, O, S and halogens are free to move, so the names are of the starting forms.", "total_charge": 0, "method": {"search": "A learned potential (OrbMol-v2), with a correction for the solvent that we fitted to DFT, searched at random for the complexes, intermediates and saddles, with protons passing directly or by way of the other molecules. It kept only paths on which the named etchant breaks the named bond, though a water may bind the centre too, and which leave the cluster's other bonds whole. So an attack by another of the molecules, on another bond or on a capping group may be faster. Most of that search ran on a quicker network that we taught to copy the potential, which then refined the lowest. All structures are closed shells, so no path by way of radicals, or of the solid's own electrons and holes, was searched.", "structures_and_vibrations": "B3LYP-D4 in PySCF, in a C-PCM continuum of water with SMD's radii (but at least 2 Å for metals), then converged the lowest candidates, followed each saddle downhill to both its ends by relaxations in short steps, and gave the vibrations, by differences of its forces. Its basis is def2-SVP on H to F, and def2-TZVP on heavier atoms without the main groups' f functions, with diffuse functions on N, chalcogens and halogens. Every structure, vibration and energy here is from DFT or beyond. ", "energies": "Final energies are single points by PySCF, in the def2-TZVPD basis with density fitting, in SMD's continuum of water at 25 °C, with SMD18's radii for Br and I and at least 2 Å for each metal. Elements past Kr have def2's scalar-relativistic core potentials, and there is no other relativity, no spin–orbit coupling and no counterpoise correction. The second continuum is C-PCM, with 1.2 times the van der Waals radii (1.32 Å for H, and at least 2.4 Å for metals) and no surface tensions. The values in a vacuum are on the same structures. There most ions with two or more negative charges don't bind their last electrons, which only the basis holds in. CCSD(T) is a composite estimate of its basis limit in a vacuum, with ωB97M-V's solvation energy added: Hartree–Fock in quadruple zeta, MP2's correlation extrapolated from triple and quadruple zeta (both by PySCF), and Psi4's DLPNO-CCSD(T) less its local MP2 in triple zeta, with its normal cut-offs, but for a tight one on pairs and looser ones on triples. The bases are jun-cc-pV(n+d)Z for H, B to F and Al to Cl, cc-pwCVnZ for the d block, and aug-cc-pwCVnZ less its highest diffuse shell for the heavier p block, with core potentials from Cu on. The d block's outer cores and the heavier p block's d shells are correlated, and other cores are frozen. On 14 small reactions of ours, the local approximation was 0.014 eV (0.6% of their mean size) from canonical CCSD(T) on average, and at most 0.04 eV (3%), and bound every complex a little too weakly.", "charges_and_bond_orders": "Charges, Wiberg's bond orders (both in intrinsic atomic orbitals) and frontier levels are ωB97M-V's in SMD. Atoms are numbered by their lines in that point's own structure, and angles are in degrees.", "free_energies": "A free energy adds to each method's energy the zero-point and thermal terms of a rigid rotor and harmonic oscillator, with Grimme's free-rotor entropy for soft modes, at 1 mol/L. Each state is the lowest arrangement that was found for it, with no symmetry number or entropy of conformers, so values are for one bond. Changes of conformer and of hydrogen bonds, the moves of protons away from an intermediate's centre or within the reactants' and products' complexes, and a metal's uptake of water are all taken to be fast.", "barriers_and_rates": "The barrier is the largest rise in free energy along the path, from the separate reactants, their complex, or any intermediate that is reached before that rise's top. B3LYP-D4, with estimated thermal terms, judges which minima off the path are so reached. But where such a minimum seemed deep enough to raise the barrier, and its way in lay within about 30 kJ/mol of that top, ωB97M-V at 25 °C settles it for all methods. Every method's barrier is along the path that is lowest by ωB97M-V, which needn't be its own lowest. Rates are Eyring's, with no tunnelling or recrossing. The continuum is that of pure water at 25 °C at every temperature, which is a rough stand-in for a hot or concentrated bath, and its own entropy is counted in the energy. Bringing molecules together costs a gas's entropy here, so a barrier from the separate reactants probably grows too fast with temperature, by roughly 15 kJ/mol in 100 K, and these rates give no reliable activation energy."}, "known_errors": "These calculations missed their check against measurements, in every method. On 31 measured rates of molecules in water, ωB97M-V's barriers are 13 kJ/mol (17%) off on average, which is over a hundredfold in rate. It orders 49 of 53 clearly different pairs of molecules' rates rightly, but its differences are about as far off as the measured ones are large. Against 19 etch rates of Si, Ge and their compounds, each taken as one site's barrier, it's 27 kJ/mol (30%) off, and orders only 16 of 21 clear pairs rightly, so it doesn't predict selectivities. Its 22 activation energies are 30 kJ/mol (51%) too low on average. No molecule tested an oxidation, fluoride's attack on Si, or any bond of Si or Ge but Si–O, and nothing tested HfO₂, ZrO₂, a low-k film or any III–V compound but AlN. For Si–N bonds, ωB97M-V's barriers are 38 kJ/mol (40%) too low on average against six etch rates of silicon nitride, and they wrongly make it faster than silica in dilute HF. In our own tests, three new searches in place of the one, with an earlier and less thorough way of following them up, moved 102 barriers by 4 kJ/mol (6%) on average, 13 of them by over 10, and by at most 26. Converging and vibrating the structures again in a triple-zeta basis on every atom moved 21 smaller cases' barriers by 1.2 kJ/mol (1.4%) on average, and by at most 4. The forces leave out the grid's response. Adding it, on a finer grid, moved 34 structures' free energies by 0.3 kJ/mol on average (0.4% of a typical barrier), and by at most 3.", "separate_reactants": {"about": "The zero of every level is the cluster alone at 1 mol/L, and the etchant together with its waters at 7.9 mol/L, which is pure water's 55.3 shared among such clusters, each in the continuum.", "cluster": {"centre": "Si2", "centre's_charge": 1.91, "centre's_neighbours": [{"atoms": "Si2–N1", "group": "NH₂, which leaves", "length_ang": 1.694, "bond_order": 0.83, "charge": -1.07, "hydrogen_bonds_accepted": 0}, {"atoms": "Si2–O3", "group": "OH", "length_ang": 1.649, "bond_order": 0.73, "charge": -0.92, "hydrogen_bonds_accepted": 0, "angle_from_the_leaving_atom": 118}, {"atoms": "Si2–O4", "group": "OH", "length_ang": 1.646, "bond_order": 0.74, "charge": -0.92, "hydrogen_bonds_accepted": 0, "angle_from_the_leaving_atom": 104}, {"atoms": "Si2–O5", "group": "OH", "length_ang": 1.644, "bond_order": 0.73, "charge": -0.92, "hydrogen_bonds_accepted": 0, "angle_from_the_leaving_atom": 111}], "highest_filled_eV": -10.012, "lowest_empty_eV": 0.642}, "etchant_with_its_waters": {"molecules": "7 H₂O", "highest_filled_eV": -11.264}}, "mechanism": "associative: the centre takes a new group, and the bond breaks afterwards", "lowest_path_found": [{"point": "the reactants' complex", "molecules": "SiH₅NO₃ + 7 H₂O", "free_energy_at_25_C_kJ_per_mol": {"ωB97M-V": 9.7, "PBE0-D3(BJ)": -0.1, "r²SCAN-D4": -5.1, "LC-ωPBE-D3(BJ)": 7.5, "ωB97M-V in C-PCM": 12.9}, "energy_without_thermal_terms_by_ωB97M-V_kJ_per_mol": -56.3, "centre": "Si2", "centre's_charge": 1.88, "centre's_neighbours": [{"atoms": "Si2–N5", "group": "NH₃, which leaves", "length_ang": 1.849, "bond_order": 0.5, "charge": -0.81, "hydrogen_bonds_accepted": 0}, {"atoms": "Si2–O1", "group": "OH", "length_ang": 1.628, "bond_order": 0.78, "charge": -0.94, "hydrogen_bonds_accepted": 0, "angle_from_the_leaving_atom": 104}, {"atoms": "Si2–O3", "group": "O", "length_ang": 1.582, "bond_order": 0.96, "charge": -1.05, "hydrogen_bonds_accepted": 3, "angle_from_the_leaving_atom": 106}, {"atoms": "Si2–O4", "group": "OH", "length_ang": 1.631, "bond_order": 0.78, "charge": -0.94, "hydrogen_bonds_accepted": 0, "angle_from_the_leaving_atom": 104}]}, {"point": "saddle 1", "what": "Between the two ends of its descents, Si2–O6 forms.", "unstable_mode_per_cm": "144i", "that_mode_mostly_changes": ["Si2–O6"], "free_energy_at_25_C_kJ_per_mol": {"ωB97M-V": 36.4, "PBE0-D3(BJ)": 33.3, "r²SCAN-D4": 24.6, "LC-ωPBE-D3(BJ)": 34.6, "ωB97M-V in C-PCM": 42.4}, "energy_without_thermal_terms_by_ωB97M-V_kJ_per_mol": -24.9, "centre": "Si2", "centre's_charge": 1.84, "centre's_neighbours": [{"atoms": "Si2–N5", "group": "NH₃, which leaves", "length_ang": 1.913, "bond_order": 0.46, "charge": -0.77, "hydrogen_bonds_accepted": 0}, {"atoms": "Si2–O1", "group": "OH", "length_ang": 1.659, "bond_order": 0.72, "charge": -0.92, "hydrogen_bonds_accepted": 0, "angle_from_the_leaving_atom": 90}, {"atoms": "Si2–O3", "group": "O", "length_ang": 1.591, "bond_order": 0.91, "charge": -1.04, "hydrogen_bonds_accepted": 3, "angle_from_the_leaving_atom": 99}, {"atoms": "Si2–O4", "group": "OH", "length_ang": 1.639, "bond_order": 0.76, "charge": -0.94, "hydrogen_bonds_accepted": 0, "angle_from_the_leaving_atom": 92}, {"atoms": "Si2–O6", "group": "OH₂", "length_ang": 2.259, "bond_order": 0.24, "charge": -0.75, "hydrogen_bonds_accepted": 0, "angle_from_the_leaving_atom": 171}]}, {"point": "intermediate 1", "what": "an adduct", "molecules": "SiH₇NO₄ + 6 H₂O", "free_energy_at_25_C_kJ_per_mol": {"ωB97M-V": 32.9, "PBE0-D3(BJ)": 28.3, "r²SCAN-D4": 19.0, "LC-ωPBE-D3(BJ)": 29.3, "ωB97M-V in C-PCM": 40.3}, "energy_without_thermal_terms_by_ωB97M-V_kJ_per_mol": -28.6, "centre": "Si2", "centre's_charge": 1.83, "centre's_neighbours": [{"atoms": "Si2–N5", "group": "NH₃, which leaves", "length_ang": 1.95, "bond_order": 0.43, "charge": -0.77, "hydrogen_bonds_accepted": 0}, {"atoms": "Si2–O1", "group": "OH", "length_ang": 1.671, "bond_order": 0.7, "charge": -0.92, "hydrogen_bonds_accepted": 0, "angle_from_the_leaving_atom": 87}, {"atoms": "Si2–O3", "group": "O", "length_ang": 1.602, "bond_order": 0.88, "charge": -1.04, "hydrogen_bonds_accepted": 3, "angle_from_the_leaving_atom": 95}, {"atoms": "Si2–O4", "group": "OH", "length_ang": 1.652, "bond_order": 0.74, "charge": -0.94, "hydrogen_bonds_accepted": 0, "angle_from_the_leaving_atom": 89}, {"atoms": "Si2–O6", "group": "OH₂", "length_ang": 2.021, "bond_order": 0.34, "charge": -0.72, "hydrogen_bonds_accepted": 0, "angle_from_the_leaving_atom": 171}], "imaginary_modes_counted_as_real_per_cm": ["8i"]}, {"point": "saddle 2", "what": "Between the two ends of its descents, H14 moves from O12 to O3.", "unstable_mode_per_cm": "569i", "that_mode_mostly_changes": ["O12–H14", "O3–H14"], "free_energy_at_25_C_kJ_per_mol": {"ωB97M-V": 46.8, "PBE0-D3(BJ)": 35.7, "r²SCAN-D4": 22.1, "LC-ωPBE-D3(BJ)": 42.2, "ωB97M-V in C-PCM": 47.9}, "energy_without_thermal_terms_by_ωB97M-V_kJ_per_mol": -22.0, "note": "By ωB97M-V, with the thermal terms, it lies under a neighbouring minimum, and so is no barrier from that side.", "centre": "Si2", "centre's_charge": 1.85, "centre's_neighbours": [{"atoms": "Si2–N5", "group": "NH₃, which leaves", "length_ang": 1.943, "bond_order": 0.44, "charge": -0.76, "hydrogen_bonds_accepted": 0}, {"atoms": "Si2–O1", "group": "OH", "length_ang": 1.675, "bond_order": 0.68, "charge": -0.9, "hydrogen_bonds_accepted": 1, "angle_from_the_leaving_atom": 87}, {"atoms": "Si2–O3", "group": "OH", "length_ang": 1.62, "bond_order": 0.82, "charge": -0.99, "hydrogen_bonds_accepted": 1, "angle_from_the_leaving_atom": 91}, {"atoms": "Si2–O4", "group": "OH", "length_ang": 1.662, "bond_order": 0.72, "charge": -0.92, "hydrogen_bonds_accepted": 0, "angle_from_the_leaving_atom": 88}, {"atoms": "Si2–O6", "group": "OH₂", "length_ang": 1.915, "bond_order": 0.41, "charge": -0.73, "hydrogen_bonds_accepted": 0, "angle_from_the_leaving_atom": 174}], "other_changing_bonds": [{"atoms": "O3–H14", "length_ang": 1.148, "bond_order": 0.48}, {"atoms": "O12–H14", "length_ang": 1.285, "bond_order": 0.37}]}, {"point": "intermediate 2", "what": "an adduct", "molecules": "SiH₈NO₄⁺ + OH⁻ + 5 H₂O", "free_energy_at_25_C_kJ_per_mol": {"ωB97M-V": 49.6, "PBE0-D3(BJ)": 39.4, "r²SCAN-D4": 26.9, "LC-ωPBE-D3(BJ)": 44.2, "ωB97M-V in C-PCM": 52.2}, "energy_without_thermal_terms_by_ωB97M-V_kJ_per_mol": -18.3, "centre": "Si2", "centre's_charge": 1.86, "centre's_neighbours": [{"atoms": "Si2–N5", "group": "NH₃, which leaves", "length_ang": 1.942, "bond_order": 0.44, "charge": -0.76, "hydrogen_bonds_accepted": 0}, {"atoms": "Si2–O1", "group": "OH", "length_ang": 1.665, "bond_order": 0.71, "charge": -0.92, "hydrogen_bonds_accepted": 0, "angle_from_the_leaving_atom": 87}, {"atoms": "Si2–O3", "group": "OH", "length_ang": 1.642, "bond_order": 0.75, "charge": -0.94, "hydrogen_bonds_accepted": 1, "angle_from_the_leaving_atom": 90}, {"atoms": "Si2–O4", "group": "OH", "length_ang": 1.646, "bond_order": 0.75, "charge": -0.94, "hydrogen_bonds_accepted": 0, "angle_from_the_leaving_atom": 89}, {"atoms": "Si2–O6", "group": "OH₂", "length_ang": 1.904, "bond_order": 0.42, "charge": -0.72, "hydrogen_bonds_accepted": 0, "angle_from_the_leaving_atom": 175}]}, {"point": "saddle 3", "what": "Between the two ends of its descents, H19 moves from O6 to O11 and H28 moves from O11 to O12.", "unstable_mode_per_cm": "777i", "that_mode_mostly_changes": ["O12–H28", "O11–H28", "O11–H19"], "free_energy_at_25_C_kJ_per_mol": {"ωB97M-V": 45.9, "PBE0-D3(BJ)": 32.8, "r²SCAN-D4": 19.6, "LC-ωPBE-D3(BJ)": 37.6, "ωB97M-V in C-PCM": 48.2}, "energy_without_thermal_terms_by_ωB97M-V_kJ_per_mol": -14.6, "note": "By ωB97M-V, with the thermal terms, it lies under a neighbouring minimum, and so is no barrier from that side.", "centre": "Si2", "centre's_charge": 1.86, "centre's_neighbours": [{"atoms": "Si2–N5", "group": "NH₃, which leaves", "length_ang": 1.948, "bond_order": 0.44, "charge": -0.76, "hydrogen_bonds_accepted": 0}, {"atoms": "Si2–O1", "group": "OH", "length_ang": 1.675, "bond_order": 0.69, "charge": -0.89, "hydrogen_bonds_accepted": 1, "angle_from_the_leaving_atom": 86}, {"atoms": "Si2–O3", "group": "OH", "length_ang": 1.652, "bond_order": 0.74, "charge": -0.92, "hydrogen_bonds_accepted": 1, "angle_from_the_leaving_atom": 88}, {"atoms": "Si2–O4", "group": "OH", "length_ang": 1.663, "bond_order": 0.72, "charge": -0.92, "hydrogen_bonds_accepted": 0, "angle_from_the_leaving_atom": 87}, {"atoms": "Si2–O6", "group": "OH₂", "length_ang": 1.83, "bond_order": 0.49, "charge": -0.77, "hydrogen_bonds_accepted": 0, "angle_from_the_leaving_atom": 177}], "other_changing_bonds": [{"atoms": "O6–H19", "length_ang": 1.108, "bond_order": 0.53}, {"atoms": "O11–H19", "length_ang": 1.345, "bond_order": 0.31}, {"atoms": "O11–H28", "length_ang": 1.146, "bond_order": 0.49}, {"atoms": "O12–H28", "length_ang": 1.287, "bond_order": 0.37}]}, {"point": "intermediate 3", "what": "an adduct", "molecules": "SiH₇NO₄ + 6 H₂O", "free_energy_at_25_C_kJ_per_mol": {"ωB97M-V": -12.0, "PBE0-D3(BJ)": -12.8, "r²SCAN-D4": -20.4, "LC-ωPBE-D3(BJ)": -12.2, "ωB97M-V in C-PCM": -6.9}, "energy_without_thermal_terms_by_ωB97M-V_kJ_per_mol": -87.3, "centre": "Si2", "centre's_charge": 1.86, "centre's_neighbours": [{"atoms": "Si2–N5", "group": "NH₃, which leaves", "length_ang": 1.985, "bond_order": 0.41, "charge": -0.76, "hydrogen_bonds_accepted": 0}, {"atoms": "Si2–O1", "group": "OH", "length_ang": 1.665, "bond_order": 0.7, "charge": -0.91, "hydrogen_bonds_accepted": 1, "angle_from_the_leaving_atom": 86}, {"atoms": "Si2–O3", "group": "OH", "length_ang": 1.691, "bond_order": 0.67, "charge": -0.9, "hydrogen_bonds_accepted": 1, "angle_from_the_leaving_atom": 84}, {"atoms": "Si2–O4", "group": "OH", "length_ang": 1.676, "bond_order": 0.71, "charge": -0.92, "hydrogen_bonds_accepted": 0, "angle_from_the_leaving_atom": 85}, {"atoms": "Si2–O9", "group": "OH", "length_ang": 1.746, "bond_order": 0.6, "charge": -0.9, "hydrogen_bonds_accepted": 1, "angle_from_the_leaving_atom": 179}]}, {"point": "saddle 4", "what": "Between the two ends of its descents, Si2–N5 breaks.", "unstable_mode_per_cm": "90i", "that_mode_mostly_changes": ["Si2–N5"], "free_energy_at_25_C_kJ_per_mol": {"ωB97M-V": 1.4, "PBE0-D3(BJ)": 4.0, "r²SCAN-D4": -5.3, "LC-ωPBE-D3(BJ)": 8.2, "ωB97M-V in C-PCM": 0.9}, "energy_without_thermal_terms_by_ωB97M-V_kJ_per_mol": -65.9, "centre": "Si2", "centre's_charge": 1.9, "centre's_neighbours": [{"atoms": "Si2–N5", "group": "NH₃, which leaves", "length_ang": 2.565, "bond_order": 0.17, "charge": -0.82, "hydrogen_bonds_accepted": 0}, {"atoms": "Si2–O1", "group": "OH", "length_ang": 1.637, "bond_order": 0.75, "charge": -0.9, "hydrogen_bonds_accepted": 1, "angle_from_the_leaving_atom": 82}, {"atoms": "Si2–O3", "group": "OH", "length_ang": 1.658, "bond_order": 0.7, "charge": -0.89, "hydrogen_bonds_accepted": 1, "angle_from_the_leaving_atom": 76}, {"atoms": "Si2–O4", "group": "OH", "length_ang": 1.645, "bond_order": 0.75, "charge": -0.91, "hydrogen_bonds_accepted": 0, "angle_from_the_leaving_atom": 81}, {"atoms": "Si2–O9", "group": "OH", "length_ang": 1.682, "bond_order": 0.66, "charge": -0.9, "hydrogen_bonds_accepted": 1, "angle_from_the_leaving_atom": 174}]}, {"point": "the products' complex", "molecules": "SiH₃O₄⁻ + NH₄⁺ + 6 H₂O", "free_energy_at_25_C_kJ_per_mol": {"ωB97M-V": -34.8, "PBE0-D3(BJ)": -44.0, "r²SCAN-D4": -50.1, "LC-ωPBE-D3(BJ)": -37.0, "ωB97M-V in C-PCM": -33.9}, "energy_without_thermal_terms_by_ωB97M-V_kJ_per_mol": -96.3, "centre": "Si2", "centre's_charge": 1.89, "centre's_neighbours": [{"atoms": "Si2–N5", "group": "NH₄, which leaves", "length_ang": 4.314, "bond_order": 0, "charge": -0.62, "hydrogen_bonds_accepted": 0}, {"atoms": "Si2–O1", "group": "OH", "length_ang": 1.656, "bond_order": 0.71, "charge": -0.93, "hydrogen_bonds_accepted": 0}, {"atoms": "Si2–O3", "group": "OH", "length_ang": 1.65, "bond_order": 0.73, "charge": -0.95, "hydrogen_bonds_accepted": 0}, {"atoms": "Si2–O4", "group": "OH", "length_ang": 1.663, "bond_order": 0.69, "charge": -0.92, "hydrogen_bonds_accepted": 1}, {"atoms": "Si2–O11", "group": "O", "length_ang": 1.592, "bond_order": 0.91, "charge": -1.04, "hydrogen_bonds_accepted": 3}]}], "barrier": {"at_25_C_kJ_per_mol": {"ωB97M-V": 49.6, "PBE0-D3(BJ)": 39.5, "r²SCAN-D4": 32.0, "LC-ωPBE-D3(BJ)": 44.2, "ωB97M-V in C-PCM": 52.2}, "range_over_the_methods_kJ_per_mol": 20.2, "that_range_as_percent_of_ωB97M-V's_barrier": 41, "by_ωB97M-V_it_runs": "from the separate reactants to intermediate 2", "its_parts_by_ωB97M-V_kJ_per_mol": {"energy_in_a_vacuum": -24.0, "the_continuum": 5.7, "zero_point_energy": 15.1, "thermal_enthalpy": -6.4, "minus_T_times_entropy": 59.3}, "the_same_rise_by_the_structures'_B3LYP-D4_kJ_per_mol": 45.3}, "rates": [{"celsius": 25, "barrier_by_ωB97M-V_kJ_per_mol": 49.6, "log10_of_the_rate_per_second_in_pure_water": {"ωB97M-V": 4.1, "PBE0-D3(BJ)": 5.9, "r²SCAN-D4": 7.2, "LC-ωPBE-D3(BJ)": 5.0, "ωB97M-V in C-PCM": 3.7}}, {"celsius": 80, "barrier_by_ωB97M-V_kJ_per_mol": 60.8, "log10_of_the_rate_per_second_in_pure_water": {"ωB97M-V": 3.9, "PBE0-D3(BJ)": 5.4, "r²SCAN-D4": 7.2, "LC-ωPBE-D3(BJ)": 4.7, "ωB97M-V in C-PCM": 3.5}}, {"celsius": 160, "barrier_by_ωB97M-V_kJ_per_mol": 77.4, "log10_of_the_rate_per_second_in_pure_water": {"ωB97M-V": 3.6, "PBE0-D3(BJ)": 4.9, "r²SCAN-D4": 6.4, "LC-ωPBE-D3(BJ)": 4.2, "ωB97M-V in C-PCM": 3.3}}], "another_path": {"mechanism": "associative: the centre takes a new group, and the bond breaks afterwards", "points": ["the reactants' complex", "saddle 1", "intermediate 1", {"point": "saddle 5", "what": "Between the two ends of its descents, H25 moves from O9 to O8.", "unstable_mode_per_cm": "383i", "that_mode_mostly_changes": ["O9–H25", "O8–H25"], "free_energy_at_25_C_kJ_per_mol": {"ωB97M-V": 50.4, "PBE0-D3(BJ)": 38.2, "r²SCAN-D4": 26.6, "LC-ωPBE-D3(BJ)": 42.0, "ωB97M-V in C-PCM": 59.2}, "energy_without_thermal_terms_by_ωB97M-V_kJ_per_mol": -13.1, "note": "By ωB97M-V, with the thermal terms, it lies under a neighbouring minimum, and so is no barrier from that side.", "centre": "Si2", "centre's_charge": 1.83, "centre's_neighbours": [{"atoms": "Si2–N5", "group": "NH₃, which leaves", "length_ang": 1.998, "bond_order": 0.4, "charge": -0.76, "hydrogen_bonds_accepted": 0}, {"atoms": "Si2–O1", "group": "O", "length_ang": 1.609, "bond_order": 0.86, "charge": -1.04, "hydrogen_bonds_accepted": 3, "angle_from_the_leaving_atom": 91}, {"atoms": "Si2–O3", "group": "OH", "length_ang": 1.697, "bond_order": 0.66, "charge": -0.9, "hydrogen_bonds_accepted": 1, "angle_from_the_leaving_atom": 84}, {"atoms": "Si2–O4", "group": "OH", "length_ang": 1.68, "bond_order": 0.7, "charge": -0.93, "hydrogen_bonds_accepted": 0, "angle_from_the_leaving_atom": 85}, {"atoms": "Si2–O9", "group": "OH", "length_ang": 1.834, "bond_order": 0.48, "charge": -0.81, "hydrogen_bonds_accepted": 1, "angle_from_the_leaving_atom": 174}], "other_changing_bonds": [{"atoms": "O8–H25", "length_ang": 1.148, "bond_order": 0.48}, {"atoms": "O9–H25", "length_ang": 1.278, "bond_order": 0.36}]}, {"point": "intermediate 4", "what": "an adduct", "molecules": "SiH₆NO₄⁻ + H₃O⁺ + 5 H₂O", "free_energy_at_25_C_kJ_per_mol": {"ωB97M-V": 53.4, "PBE0-D3(BJ)": 40.9, "r²SCAN-D4": 29.4, "LC-ωPBE-D3(BJ)": 45.3, "ωB97M-V in C-PCM": 62.7}, "energy_without_thermal_terms_by_ωB97M-V_kJ_per_mol": -12.6, "centre": "Si2", "centre's_charge": 1.82, "centre's_neighbours": [{"atoms": "Si2–N5", "group": "NH₃, which leaves", "length_ang": 2.016, "bond_order": 0.39, "charge": -0.76, "hydrogen_bonds_accepted": 0}, {"atoms": "Si2–O1", "group": "O", "length_ang": 1.613, "bond_order": 0.85, "charge": -1.03, "hydrogen_bonds_accepted": 3, "angle_from_the_leaving_atom": 90}, {"atoms": "Si2–O3", "group": "OH", "length_ang": 1.702, "bond_order": 0.65, "charge": -0.9, "hydrogen_bonds_accepted": 1, "angle_from_the_leaving_atom": 84}, {"atoms": "Si2–O4", "group": "OH", "length_ang": 1.684, "bond_order": 0.69, "charge": -0.93, "hydrogen_bonds_accepted": 0, "angle_from_the_leaving_atom": 84}, {"atoms": "Si2–O9", "group": "OH", "length_ang": 1.804, "bond_order": 0.52, "charge": -0.85, "hydrogen_bonds_accepted": 1, "angle_from_the_leaving_atom": 174}], "imaginary_modes_counted_as_real_per_cm": ["36i"]}, {"point": "saddle 6", "what": "Between the two ends of its descents, H13 moves from O11 to O1 and H18 moves from O6 to O11.", "unstable_mode_per_cm": "815i", "that_mode_mostly_changes": ["O11–H18", "O6–H18", "O1–H13"], "free_energy_at_25_C_kJ_per_mol": {"ωB97M-V": 49.3, "PBE0-D3(BJ)": 34.7, "r²SCAN-D4": 20.9, "LC-ωPBE-D3(BJ)": 40.1, "ωB97M-V in C-PCM": 54.3}, "energy_without_thermal_terms_by_ωB97M-V_kJ_per_mol": -3.6, "note": "By ωB97M-V, with the thermal terms, it lies under a neighbouring minimum, and so is no barrier from that side.", "centre": "Si2", "centre's_charge": 1.84, "centre's_neighbours": [{"atoms": "Si2–N5", "group": "NH₃, which leaves", "length_ang": 2.062, "bond_order": 0.37, "charge": -0.77, "hydrogen_bonds_accepted": 0}, {"atoms": "Si2–O1", "group": "O", "length_ang": 1.623, "bond_order": 0.81, "charge": -1.0, "hydrogen_bonds_accepted": 3, "angle_from_the_leaving_atom": 88}, {"atoms": "Si2–O3", "group": "OH", "length_ang": 1.764, "bond_order": 0.56, "charge": -0.88, "hydrogen_bonds_accepted": 1, "angle_from_the_leaving_atom": 175}, {"atoms": "Si2–O4", "group": "OH", "length_ang": 1.685, "bond_order": 0.69, "charge": -0.93, "hydrogen_bonds_accepted": 0, "angle_from_the_leaving_atom": 83}, {"atoms": "Si2–O9", "group": "OH", "length_ang": 1.695, "bond_order": 0.66, "charge": -0.88, "hydrogen_bonds_accepted": 1, "angle_from_the_leaving_atom": 87}], "other_changing_bonds": [{"atoms": "O1–H13", "length_ang": 1.348, "bond_order": 0.3}, {"atoms": "O6–H18", "length_ang": 1.165, "bond_order": 0.47}, {"atoms": "O11–H13", "length_ang": 1.104, "bond_order": 0.54}, {"atoms": "O11–H18", "length_ang": 1.262, "bond_order": 0.38}], "other_imaginary_modes_counted_as_real_per_cm": ["2i"]}, "intermediate 3", "saddle 4", "the products' complex"], "barrier_at_25_C_kJ_per_mol": {"ωB97M-V": 53.4, "PBE0-D3(BJ)": 41.1, "r²SCAN-D4": 34.5, "LC-ωPBE-D3(BJ)": 45.3, "ωB97M-V in C-PCM": 62.7}}, "net_reaction": {"about": "That bond's reaction with the neutral reagent, between separate molecules in the continuum with no explicit water, each at 1 mol/L but for water, which is pure. Against eight measured equilibria, ωB97M-V's net reactions are 28 kJ/mol (109%) too favourable for the four in which HF replaces a borate's OH, and 6 (47%) off on average for the rest.", "smiles": "N[Si](O)(O)O + O >> N + O[Si](O)(O)O", "free_energy_at_25_C_kJ_per_mol": {"ωB97M-V": -44.4, "PBE0-D3(BJ)": -42.2, "r²SCAN-D4": -47.3, "LC-ωPBE-D3(BJ)": -41.1, "CCSD(T)": -44.9, "ωB97M-V in C-PCM": -50.0}, "energy_without_thermal_terms_by_ωB97M-V_kJ_per_mol": -36.4}, "other_saddles_or_held_points": {"about": "These are the structures' own B3LYP-D4 energies, with no thermal terms, above the reactants' complex. None is on the paths above.", "list": [{"between": ["the reactants' complex", "intermediate 2"], "is_a_saddle": true, "energy_kJ_per_mol": 59.1, "changing_bonds_ang": ["Si–O 1.94", "O–H 1.16", "O–H 1.27"]}]}, "starts_in_the_search": 10594, "series": ["Si–NH₂, with NH₂ or OH on the centre, in which what changes is the number of OH groups on the centre", "Si(OH)₃ bound to N, in which what changes is the group that leaves", "M(OH)₃–NH₂, in which what changes is the element M", "Si(OH)₃–NH₂ with each etchant"], "structures_ang": {"the separate cluster": ["N -0.417 1.092 0.897", "Si 0.075 -0.104 -0.197", "O 1.586 -0.743 -0.027", "O -1.065 -1.280 -0.042", "O 0.206 0.508 -1.717", "H -0.840 0.843 1.788", "H 0.068 1.985 0.951", "H 1.810 -1.150 0.822", "H -0.874 -2.156 -0.409", "H -0.549 1.004 -2.066"], "the reactants' complex": ["O 1.246 -2.368 0.709", "Si 0.331 -1.042 0.947", "O 0.897 0.350 0.455", "O -0.187 -1.146 2.490", "N -1.189 -1.343 -0.063", "O -0.425 -0.728 -2.770", "O 0.900 2.329 2.280", "O -1.451 1.139 3.173", "O -0.795 2.071 -0.764", "O 2.902 -2.345 -1.422", "O 2.045 0.197 -1.925", "O -2.791 0.994 0.730", "H 1.853 -2.399 -0.079", "H -3.692 1.271 0.506", "H -0.678 -0.352 2.839", "H -1.935 -0.662 0.179", "H -0.988 -1.218 -1.080", "H 0.483 -0.374 -2.618", "H -0.307 -1.475 -3.375", "H 0.783 3.158 1.792", "H 0.962 1.623 1.579", "H -2.038 1.178 2.384", "H -0.681 1.706 2.934", "H -0.142 1.442 -0.350", "H -0.873 1.776 -1.683", "H 2.603 -2.930 -2.135", "H 2.710 -1.429 -1.740", "H 2.530 0.993 -2.188", "H 1.690 0.360 -1.000", "H -2.187 1.505 0.130", "H -1.579 -2.283 0.067"], "saddle 1": ["O -1.243 -1.646 1.476", "Si -0.912 -0.123 0.907", "O -0.824 0.143 -0.659", "O -0.390 0.995 1.986", "N -2.737 0.382 1.183", "O 1.212 -0.894 0.901", "O 1.371 -2.970 -0.854", "O -2.765 1.295 -2.087", "O 2.163 1.777 2.536", "O -0.626 -1.878 -2.322", "O 2.872 1.113 -0.021", "O 0.918 1.798 -1.707", "H -0.491 -2.239 1.610", "H 0.228 1.187 -1.297", "H 0.566 1.169 2.167", "H -2.904 1.355 0.904", "H -3.379 -0.194 0.629", "H 1.301 -1.664 0.281", "H 1.858 -0.227 0.569", "H 0.642 -2.667 -1.459", "H 1.056 -3.804 -0.473", "H -2.063 0.846 -1.537", "H -3.514 0.682 -2.077", "H 2.630 1.197 3.156", "H 2.580 1.605 1.661", "H -0.322 -1.516 -3.168", "H -0.712 -1.084 -1.707", "H 2.232 1.446 -0.709", "H 3.704 0.921 -0.477", "H 0.580 2.695 -1.572", "H -3.032 0.299 2.161"], "intermediate 1": ["O -1.124 -1.727 1.473", "Si -0.802 -0.192 0.899", "O -0.834 0.106 -0.675", "O -0.416 0.993 1.985", "N -2.685 0.216 1.199", "O 1.142 -0.743 0.870", "O 1.528 -2.828 -0.737", "O -2.947 1.001 -2.002", "O 2.109 1.939 2.546", "O -0.363 -1.826 -2.375", "O 2.727 1.252 -0.046", "O 0.784 1.836 -1.773", "H -0.370 -2.316 1.612", "H 0.133 1.190 -1.345", "H 0.519 1.224 2.190", "H -2.907 1.179 0.932", "H -3.297 -0.390 0.645", "H 1.315 -1.545 0.293", "H 1.768 -0.045 0.539", "H 0.822 -2.593 -1.397", "H 1.242 -3.665 -0.339", "H -2.149 0.662 -1.499", "H -2.626 1.150 -2.903", "H 2.623 1.385 3.153", "H 2.497 1.771 1.658", "H -0.584 -1.085 -1.723", "H -1.175 -2.347 -2.457", "H 2.092 1.563 -0.752", "H 3.553 1.018 -0.493", "H 0.391 2.714 -1.657", "H -2.967 0.106 2.178"], "saddle 2": ["O -0.826 -0.930 2.128", "Si -0.816 0.560 1.362", "O -1.002 0.664 -0.244", "O -0.697 1.932 2.293", "N -2.739 0.614 1.629", "O 1.095 0.440 1.289", "O 1.831 -1.681 -0.050", "O 1.325 -0.823 -2.607", "O -0.585 -3.124 0.267", "O -1.329 -1.520 -1.868", "O 2.183 2.475 0.064", "O 0.642 1.560 -1.798", "H 0.020 -1.218 2.501", "H -0.223 1.102 -0.965", "H 0.191 2.245 2.514", "H -3.012 0.561 2.615", "H -3.145 1.474 1.250", "H 1.416 -0.377 0.775", "H 1.577 1.233 0.883", "H 1.076 -2.300 0.084", "H 1.754 -1.416 -1.000", "H 1.112 0.146 -2.406", "H 1.931 -0.826 -3.362", "H -0.912 -2.673 -0.549", "H -0.831 -2.497 0.976", "H -1.327 -0.735 -1.265", "H -0.465 -1.438 -2.322", "H 1.651 2.224 -0.764", "H 3.114 2.336 -0.165", "H 0.194 2.156 -2.414", "H -3.206 -0.163 1.150"], "intermediate 2": ["O -1.243 -1.677 1.503", "Si -1.019 -0.080 1.092", "O -1.144 0.363 -0.485", "O -0.806 1.073 2.247", "N -2.940 0.130 1.293", "O 0.854 -0.406 0.992", "O 1.497 -2.359 -0.596", "O 0.781 -1.236 -2.925", "O 1.596 2.321 2.665", "O -2.004 -1.471 -2.337", "O 2.306 1.605 0.118", "O 0.836 1.178 -1.861", "H -0.454 -2.225 1.618", "H -0.326 0.704 -1.030", "H 0.087 1.455 2.428", "H -3.261 -0.078 2.243", "H -3.235 1.088 1.082", "H 1.129 -1.177 0.388", "H 1.458 0.360 0.731", "H 1.289 -1.995 -1.505", "H 2.449 -2.544 -0.600", "H -0.179 -1.431 -2.880", "H 0.837 -0.282 -2.602", "H 1.436 3.269 2.782", "H 1.936 2.225 1.744", "H -1.781 -0.829 -1.619", "H -2.193 -2.302 -1.876", "H 1.753 1.515 -0.774", "H 3.220 1.357 -0.087", "H 0.587 1.934 -2.412", "H -3.465 -0.485 0.663"], "saddle 3": ["O -0.458 -1.318 1.833", "Si -0.767 0.274 1.414", "O -1.097 0.653 -0.160", "O -0.988 1.425 2.594", "N -2.652 -0.172 1.622", "O 1.022 0.644 1.313", "O 2.320 -1.184 -0.071", "O 1.320 -0.569 -2.509", "O -1.451 -3.284 0.024", "O -1.326 -1.398 -2.046", "O 1.655 2.766 0.272", "O 0.663 1.828 -1.726", "H 0.470 -1.570 1.949", "H -0.410 1.111 -0.744", "H -0.191 1.888 2.892", "H -2.880 -0.483 2.571", "H -3.255 0.631 1.419", "H 1.561 -0.036 0.801", "H 1.340 1.626 0.911", "H 3.282 -1.073 -0.061", "H 2.043 -1.014 -1.010", "H 1.102 0.400 -2.313", "H 1.875 -0.573 -3.303", "H -1.408 -2.716 -0.779", "H -1.123 -2.689 0.728", "H -1.412 -0.680 -1.380", "H -0.405 -1.274 -2.363", "H 1.241 2.413 -0.736", "H 2.619 2.831 0.191", "H 0.251 2.469 -2.322", "H -2.939 -0.924 0.988"], "intermediate 3": ["O 1.000 -0.823 0.704", "Si 1.188 0.662 1.433", "O -0.130 1.720 1.472", "O 2.468 0.940 2.479", "N 0.317 -0.169 3.012", "O -2.556 0.431 0.783", "O -1.255 -1.804 -2.283", "O 0.429 1.859 -2.191", "O 1.933 1.377 0.026", "O 1.447 -1.367 -1.938", "O -1.428 -2.126 0.515", "O -2.088 0.739 -1.963", "H -0.536 -1.734 0.664", "H -0.103 2.394 0.776", "H 3.255 1.323 2.066", "H 0.846 -0.975 3.356", "H 0.234 0.488 3.793", "H -2.254 -0.507 0.758", "H -1.769 0.924 1.100", "H -1.655 -2.243 -3.048", "H 0.509 -1.591 -2.153", "H -1.204 1.179 -2.010", "H 0.857 1.398 -2.928", "H 2.339 2.245 0.163", "H 0.988 1.645 -1.399", "H 1.932 -2.201 -2.029", "H 1.275 -0.919 -0.241", "H -0.629 -0.502 2.804", "H -1.479 -2.188 -0.463", "H -2.304 0.702 -1.001", "H -1.629 -0.879 -2.262"], "saddle 4": ["O 1.032 -0.629 0.682", "Si 1.177 0.880 1.298", "O -0.208 1.791 1.322", "O 2.268 1.052 2.518", "N -0.201 -0.166 3.191", "O -2.545 0.488 0.420", "O -0.912 -2.291 -2.091", "O 0.776 1.487 -2.386", "O 1.992 1.710 0.083", "O 1.576 -1.199 -1.973", "O -1.277 -1.975 0.664", "O -1.808 0.384 -2.249", "H 0.190 -1.155 0.791", "H -0.169 2.589 0.770", "H 2.070 0.593 3.346", "H 0.150 -1.049 3.569", "H -0.339 0.465 3.984", "H -1.848 -1.169 0.645", "H -1.799 0.986 0.816", "H -1.020 -3.024 -2.715", "H 0.039 -2.010 -2.147", "H -0.933 0.829 -2.302", "H 1.019 2.199 -2.996", "H 1.231 1.690 -1.533", "H 2.938 1.530 -0.021", "H 1.494 -1.019 -1.007", "H 1.392 -0.322 -2.368", "H -1.130 -0.360 2.813", "H -1.221 -2.244 -0.279", "H -2.345 0.508 -0.548", "H -1.591 -0.573 -2.297"], "the products' complex": ["O 1.907 -2.316 -1.569", "Si 0.772 -1.514 -0.668", "O 0.067 -2.664 0.284", "O -0.444 -0.974 -1.666", "N -1.875 1.842 -0.083", "O -1.680 -1.382 2.028", "O 2.234 1.824 -1.171", "O -0.174 1.679 -2.364", "O 3.542 -0.748 1.752", "O -0.095 0.837 1.871", "O 1.472 -0.328 0.130", "O -2.943 -0.800 -0.418", "H 1.596 -3.025 -2.151", "H -0.577 -2.325 0.948", "H -0.346 -0.057 -2.021", "H -2.459 2.663 0.099", "H -1.223 1.668 0.712", "H -1.915 -1.716 2.906", "H -1.151 -0.558 2.172", "H 2.310 2.539 -0.521", "H 1.988 1.003 -0.639", "H 0.416 1.250 2.583", "H 0.742 1.863 -2.021", "H 2.758 -0.627 1.144", "H 3.314 -1.514 2.298", "H -1.321 1.972 -0.953", "H 0.572 0.417 1.237", "H -0.212 2.041 -3.262", "H -2.464 0.989 -0.200", "H -2.686 -1.078 0.487", "H -2.126 -0.963 -0.943"], "saddle 5": ["O 0.675 -0.721 0.236", "Si 0.841 0.714 0.944", "O -0.455 1.808 1.006", "O 2.191 1.092 1.869", "N 0.074 0.012 2.651", "O -2.805 0.582 0.076", "O 1.787 -2.817 1.441", "O 0.497 1.029 -2.672", "O 1.541 1.527 -0.543", "O 0.999 -1.477 -2.203", "O -1.665 -1.919 0.244", "O -2.099 1.363 -2.433", "H -0.754 -1.486 0.277", "H -0.435 2.485 0.315", "H 2.934 1.456 1.367", "H 0.030 0.710 3.398", "H -0.877 -0.339 2.513", "H -2.525 -0.363 0.144", "H -2.066 1.062 0.513", "H 1.364 -2.028 0.990", "H 1.130 -3.524 1.364", "H -0.504 1.147 -2.592", "H 0.668 0.031 -2.680", "H 1.779 2.464 -0.463", "H 0.974 1.324 -1.669", "H 1.927 -1.704 -2.358", "H 0.936 -1.200 -1.221", "H 0.626 -0.774 3.005", "H -1.777 -2.344 1.107", "H -2.411 1.042 -1.543", "H -2.601 0.848 -3.083"], "intermediate 4": ["O 0.684 -0.721 0.235", "Si 0.857 0.721 0.937", "O -0.450 1.807 1.021", "O 2.196 1.074 1.895", "N 0.072 -0.004 2.647", "O -2.779 0.589 0.050", "O 1.804 -2.810 1.439", "O 0.476 1.015 -2.692", "O 1.549 1.534 -0.516", "O 0.957 -1.438 -2.199", "O -1.656 -1.917 0.257", "O -2.083 1.353 -2.453", "H -0.744 -1.484 0.287", "H -0.426 2.493 0.338", "H 2.941 1.451 1.405", "H 0.025 0.686 3.401", "H -0.878 -0.353 2.500", "H -2.508 -0.359 0.130", "H -2.043 1.065 0.495", "H 1.377 -2.022 0.990", "H 1.130 -3.505 1.406", "H -0.534 1.141 -2.610", "H 0.651 0.001 -2.667", "H 1.794 2.466 -0.412", "H 0.919 1.322 -1.769", "H 1.880 -1.677 -2.376", "H 0.914 -1.175 -1.204", "H 0.622 -0.794 2.995", "H -1.773 -2.326 1.127", "H -2.390 1.036 -1.558", "H -2.582 0.831 -3.100"], "saddle 6": ["O 0.195 -0.732 0.849", "Si 0.298 0.862 1.135", "O -1.402 1.225 0.835", "O 0.292 1.473 2.705", "N 2.304 0.593 1.527", "O -2.795 -0.295 -0.704", "O 1.686 -2.656 1.938", "O -0.640 2.398 -2.384", "O 0.767 1.925 -0.100", "O 0.911 -1.407 -1.639", "O -1.848 -2.068 0.627", "O -1.279 -0.235 -2.856", "H -0.922 -1.483 0.766", "H -1.612 2.169 0.793", "H -0.591 1.734 3.004", "H 2.804 0.170 0.740", "H 2.806 1.449 1.781", "H -2.428 -1.238 -0.126", "H -2.309 0.410 -0.147", "H 1.154 -1.916 1.528", "H 2.437 -2.778 1.339", "H -1.033 0.721 -2.801", "H -0.022 2.819 -3.001", "H 1.711 2.070 -0.252", "H -0.121 2.262 -1.551", "H 0.935 -2.374 -1.664", "H 0.679 -1.175 -0.693", "H 2.411 -0.053 2.313", "H -1.610 -2.856 0.114", "H -2.290 -0.303 -1.580", "H -0.488 -0.708 -2.496"]}, "run_times": ["search by a learned potential (OrbMol-v2) plus a model of solvation (31 atoms): 800 s on 32 vCPUs (AMD EPYC).", "convergence of saddles, with the descents to their ends, by B3LYP-D4 in C-PCM water, in PySCF, 8 runs (31 atoms): 452 to 968 s each on 8 vCPUs (AMD EPYC).", "relaxation of the lowest candidates by B3LYP-D4 in C-PCM water, in PySCF, 8 runs (31 atoms): 51 to 587 s each on 8 vCPUs (AMD EPYC, Intel Xeon).", "vibrations by B3LYP-D4 in C-PCM water, in PySCF, 12 runs (31 atoms): 511 to 1,195 s each on 32 vCPUs (AMD EPYC, Intel Xeon).", "def2-TZVPD single points in PySCF, in four functionals in SMD water, and in ωB97M-V also in C-PCM and a vacuum, 15 runs (31 atoms): 636 to 1,167 s each on 8 vCPUs (AMD EPYC, Intel Xeon).", "search by a learned potential (OrbMol-v2) plus a model of solvation, 4 runs (3 to 10 atoms): 10 to 237 s each on 4 vCPUs (AMD EPYC).", "relaxation of the lowest candidates by B3LYP-D4 in C-PCM water, in PySCF, 5 runs (3 to 21 atoms): 17 to 242 s each on 4 vCPUs (AMD EPYC, Intel Xeon).", "vibrations by B3LYP-D4 in C-PCM water, in PySCF, 4 runs (3 to 10 atoms): 7 to 106 s each on 4 vCPUs (AMD EPYC).", "search by a learned potential (OrbMol-v2) plus a model of solvation (21 atoms): 900 s on 16 vCPUs (AMD EPYC).", "vibrations by B3LYP-D4 in C-PCM water, in PySCF (21 atoms): 243 s on 16 vCPUs (AMD EPYC).", "def2-TZVPD single points in PySCF, in four functionals in SMD water, and in ωB97M-V also in C-PCM and a vacuum, 5 runs (3 to 21 atoms): 14 to 243 s each on 4 vCPUs (AMD EPYC, Intel Xeon)."]}